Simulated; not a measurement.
{"formula": "C10H7BF2N2O2", "space_group": "P-1", "property": "electric field gradients and quadrupole couplings", "method": {"name": "r²SCAN+rVV10", "program": "dft", "known_error": "In our tests on 74 crystals, 83 quadrupole couplings of various elements lay typically 10% from the measured ones, and within 25% four times in five, though small ones can be far off."}, "notes": ["The gradients are for atoms at rest. Vzz is the tensor's principal value of largest size. A coupling is the size of eQVzz/h, for the isotope's tabulated quadrupole moment Q (Stone, IAEA, INDC(NDS)-0833, 2021). A site's number counts its element's sites in the structure's order.", "Our tests had no ²H, and no ¹⁴N in a molecule. Where water or a CH₃, NH₃ or NH₄ group turns, a measured coupling is an average, and can be far smaller.", "The remaining notes are on the crystal's structure and ground state.", "In a crystal of molecules, the gap in r²SCAN+rVV10 was typically 35 to 45% narrower than by G₀W₀ in our tests."], "caution": "Some of these results are doubtful; see the notes after them.", "structure": {"cell": {"a": 7.041, "b": 8.497, "c": 9.127, "alpha": 87.51, "beta": 68.23, "gamma": 67.53}, "sites": [["C", "2i", 0.128, 0.3864, 0.1715], ["C", "2i", 0.1438, 0.2745, 0.2843], ["C", "2i", 0.2011, 0.5195, 0.1671], ["C", "2i", 0.2241, 0.9467, 0.7048], ["C", "2i", 0.2281, 0.2955, 0.3954], ["C", "2i", 0.2702, 0.856, 0.9213], ["C", "2i", 0.2738, 0.743, 0.043], ["C", "2i", 0.2782, 0.0621, 0.7623], ["C", "2i", 0.2919, 0.4297, 0.3903], ["C", "2i", 0.3085, 1.0034, 0.9024], ["H", "2i", 0.0605, 0.3755, 0.0851], ["H", "2i", 0.0919, 0.1695, 0.2872], ["H", "2i", 0.1885, 0.9354, 0.6014], ["H", "2i", 0.2416, 0.209, 0.4847], ["H", "2i", 0.2955, 0.1755, 0.7124], ["H", "2i", 0.3556, 0.4549, 0.474], ["H", "2i", 0.3504, 0.0636, 0.9805], ["B", "2i", 0.3363, 0.6981, 0.2882], ["O", "2i", 0.2173, 0.8209, 0.8005], ["O", "2i", 0.3624, 0.7727, 0.1379], ["N", "2i", 0.1953, 0.6251, 0.0513], ["N", "2i", 0.278, 0.5392, 0.2792], ["F", "2i", 0.1602, 0.8188, 0.4113], ["F", "2i", 0.4699, 0.3528, 0.6842]], "relaxed_in": "r²SCAN+rVV10", "starting_structure": "a measured one from the Crystallography Open Database"}, "values": {"sites": {"C1": {"Vzz_1e21_V_per_m2": 2.92, "asymmetry": 0.36}, "C2": {"Vzz_1e21_V_per_m2": 4.18, "asymmetry": 0.06}, "C3": {"Vzz_1e21_V_per_m2": -2.74, "asymmetry": 0.61}, "C4": {"Vzz_1e21_V_per_m2": -3.81, "asymmetry": 0.53}, "C5": {"Vzz_1e21_V_per_m2": 2.57, "asymmetry": 0.01}, "C6": {"Vzz_1e21_V_per_m2": 3.25, "asymmetry": 0.59}, "C7": {"Vzz_1e21_V_per_m2": -3.11, "asymmetry": 0.53}, "C8": {"Vzz_1e21_V_per_m2": 2.04, "asymmetry": 0.37}, "C9": {"Vzz_1e21_V_per_m2": -3.26, "asymmetry": 0.74}, "C10": {"Vzz_1e21_V_per_m2": 2.6, "asymmetry": 0.17}, "H1": {"Vzz_1e21_V_per_m2": 2.72, "asymmetry": 0.07, "isotope": "2H", "quadrupole_coupling_size_MHz": 0.188, "highest_NQR_line_MHz": 0.144}, "H2": {"Vzz_1e21_V_per_m2": 2.87, "asymmetry": 0.03, "isotope": "2H", "quadrupole_coupling_size_MHz": 0.198, "highest_NQR_line_MHz": 0.15}, "H3": {"Vzz_1e21_V_per_m2": 2.8, "asymmetry": 0.12, "isotope": "2H", "quadrupole_coupling_size_MHz": 0.193, "highest_NQR_line_MHz": 0.151}, "H4": {"Vzz_1e21_V_per_m2": 2.97, "asymmetry": 0.07, "isotope": "2H", "quadrupole_coupling_size_MHz": 0.205, "highest_NQR_line_MHz": 0.157}, "H5": {"Vzz_1e21_V_per_m2": 2.94, "asymmetry": 0.06, "isotope": "2H", "quadrupole_coupling_size_MHz": 0.203, "highest_NQR_line_MHz": 0.155}, "H6": {"Vzz_1e21_V_per_m2": 2.77, "asymmetry": 0.08, "isotope": "2H", "quadrupole_coupling_size_MHz": 0.191, "highest_NQR_line_MHz": 0.148}, "H7": {"Vzz_1e21_V_per_m2": 2.99, "asymmetry": 0.03, "isotope": "2H", "quadrupole_coupling_size_MHz": 0.206, "highest_NQR_line_MHz": 0.156}, "B": {"Vzz_1e21_V_per_m2": -0.125, "asymmetry": 0.96, "Vzz_axis": "at 32° to its shortest bond (to F)", "isotope": "11B", "quadrupole_coupling_size_MHz": 0.122, "highest_NQR_line_MHz": 0.07}, "O1": {"Vzz_1e21_V_per_m2": 13.5, "asymmetry": 0.05, "isotope": "17O", "quadrupole_coupling_size_MHz": 8.39, "highest_NQR_line_MHz": 2.51}, "O2": {"Vzz_1e21_V_per_m2": 13.4, "asymmetry": 0.17, "isotope": "17O", "quadrupole_coupling_size_MHz": 8.31, "highest_NQR_line_MHz": 2.48}, "N1": {"Vzz_1e21_V_per_m2": -7.48, "asymmetry": 0.47, "isotope": "14N", "quadrupole_coupling_size_MHz": 3.7, "highest_NQR_line_MHz": 3.21}, "N2": {"Vzz_1e21_V_per_m2": 3.42, "asymmetry": 0.55, "isotope": "14N", "quadrupole_coupling_size_MHz": 1.69, "highest_NQR_line_MHz": 1.5}, "F1": {"Vzz_1e21_V_per_m2": 14.3, "asymmetry": 0.04}, "F2": {"Vzz_1e21_V_per_m2": 14.9, "asymmetry": 0.1}}}, "ground_state": {"method": "r²SCAN+rVV10", "program": "dft", "energy_above_hull_meV_per_atom": 260, "magnetic_order": "none"}, "notes_on_the_results": {"notes": ["By Löwdin's projections, B's p orbital along the axis of Vzz holds 0.54 electrons, and the two across it 0.55 each on average. These counts move charge from anions to cations, so they compare only between sites with like neighbours, and to about 0.03 electron. In our tests an imbalance of under 0.2 electron followed the gradient poorly.", "Where the asymmetry is near 1, Vzz's sign and axis say little.", "The remaining notes are on the crystal's structure and ground state.", "Its volume ends 5% smaller than in the measured structure from which it began. The calculation leaves out thermal and zero-point expansion."]}, "run_times": {"this_property": ["r²SCAN+rVV10 single point with electric field gradients (48 atoms, 96 k-points): 32 s on 16 vCPUs (Intel Xeon).", "r²SCAN+rVV10 single point (48 atoms, 96 k-points): 33 s on 16 vCPUs (Intel Xeon).", "Together these used 17 vCPU-minutes."]}}